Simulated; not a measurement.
{"formula": "Pd3AgAu3", "space_group": "P6_3/m", "property": "Bader charges", "method": {"name": "r²SCAN, with Bader's analysis of the density", "program": "our DFT code", "known_error": "In our tests on over 100 crystals, our DFT code's and VASP's mean charges of an element differed by 0.01 e in the median, and by about 0.3 e at most, in perchlorates, where our DFT code's match a calculation with all the electrons."}, "notes": ["A Bader charge is not an oxidation state: in a salt it's usually smaller, and in an alloy it also counts how the atoms share the space.", "Our own script averages the atoms' charges, and gives any maximum of the density on a bond between two like atoms of a non-metal or metalloid to those atoms.", "Electrons between the atoms, as in an electride, count as an atom's unless the density has a maximum there.", "The values leave out spin–orbit coupling."], "values": {"mean_charges_e": {"Pd": 0.01, "Ag": 0.21, "Au": -0.08}, "mean_basin_volumes_Å3": {"Pd": 15.7, "Ag": 15.2, "Au": 17.4}}, "structure": {"cell": {"a": 7.497, "c": 4.708}, "sites": [["Pd", "6h", 0.4763, 0.0948, 0.25], ["Ag", "2c", "1/3", "2/3", 0.25], ["Au", "6h", 0.0441, 0.8018, 0.25]], "relaxed_in": "r²SCAN", "starting_structure": "a calculated one from the Alexandria database"}, "ground_state": {"method": "r²SCAN", "program": "our DFT code", "energy_above_hull_meV_per_atom": 37, "magnetic_order": "none"}, "run_times": {"this_property": ["Our DFT code, r²SCAN single point with Bader charges (14 atoms, 539 k-points): 20 s on 16 vCPUs (Intel Xeon)."]}}